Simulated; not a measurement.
{"formula": "TaCl5", "space_group": "C2/m", "property": "electric field gradients and quadrupole couplings", "method": {"name": "r²SCAN+rVV10", "program": "dft", "known_error": "In our tests on 74 crystals, 83 quadrupole couplings of various elements lay typically 10% from the measured ones, and within 25% four times in five, though small ones can be far off."}, "notes": ["The gradients are for atoms at rest. Vzz is the tensor's principal value of largest size. A coupling is the size of eQVzz/h, for the isotope's tabulated quadrupole moment Q (Stone, IAEA, INDC(NDS)-0833, 2021). A site's number counts its element's sites in the structure's order.", "Spin–orbit coupling is left out, which can move the gradients at and beside Ta. In our tests it moved some heavy elements' by next to nothing, and Bi's in Bi₂Se₃ by over half.", "The remaining notes are on the crystal's structure and ground state.", "In a crystal of molecules, the gap in r²SCAN+rVV10 was typically 35 to 45% narrower than by G₀W₀ in our tests."], "structure": {"cell": {"a": 18.263, "b": 17.723, "c": 5.802, "beta": 90.51}, "sites": [["Ta", "4g", 0, 0.1108, 0], ["Ta", "8j", 0.1668, 0.3891, 0.4843], ["Cl", "4i", 0.0521, 0, 0.228], ["Cl", "4i", 0.2812, 0, 0.7406], ["Cl", "4i", 0.3854, 0, 0.2913], ["Cl", "8j", 0.0559, 0.1922, 0.2443], ["Cl", "8j", 0.0647, 0.4019, 0.2489], ["Cl", "8j", 0.1021, 0.0979, 0.7707], ["Cl", "8j", 0.1109, 0.308, 0.7269], ["Cl", "8j", 0.2226, 0.3079, 0.2422], ["Cl", "8j", 0.2311, 0.0979, 0.2809]], "relaxed_in": "r²SCAN+rVV10", "starting_structure": "a measured one from the Crystallography Open Database"}, "values": {"sites": {"Ta1": {"Vzz_1e21_V_per_m2": -23.4, "asymmetry": 0.43, "isotope": "181Ta", "quadrupole_coupling_size_MHz": 1796, "highest_NQR_line_MHz": 378}, "Ta2": {"Vzz_1e21_V_per_m2": -23.4, "asymmetry": 0.45, "isotope": "181Ta", "quadrupole_coupling_size_MHz": 1792, "highest_NQR_line_MHz": 376}, "Cl1": {"Vzz_1e21_V_per_m2": -12.7, "asymmetry": 0.38, "Vzz_axis": "at 90° to its shortest bond (to Ta)", "isotope": "35Cl", "quadrupole_coupling_size_MHz": 25.2, "highest_NQR_line_MHz": 12.9}, "Cl2": {"Vzz_1e21_V_per_m2": -12.8, "asymmetry": 0.38, "Vzz_axis": "at 90° to its shortest bond (to Ta)", "isotope": "35Cl", "quadrupole_coupling_size_MHz": 25.2, "highest_NQR_line_MHz": 12.9}, "Cl3": {"Vzz_1e21_V_per_m2": -12.7, "asymmetry": 0.38, "Vzz_axis": "at 90° to its shortest bond (to Ta)", "isotope": "35Cl", "quadrupole_coupling_size_MHz": 25.1, "highest_NQR_line_MHz": 12.9}, "Cl4": {"Vzz_1e21_V_per_m2": 7.34, "asymmetry": 0.65, "Vzz_axis": "towards a neighbouring Ta", "isotope": "35Cl", "quadrupole_coupling_size_MHz": 14.5, "highest_NQR_line_MHz": 7.74}, "Cl5": {"Vzz_1e21_V_per_m2": 7.3, "asymmetry": 0.03, "Vzz_axis": "towards a neighbouring Ta", "isotope": "35Cl", "quadrupole_coupling_size_MHz": 14.4, "highest_NQR_line_MHz": 7.21}, "Cl6": {"Vzz_1e21_V_per_m2": 7.26, "asymmetry": 0.05, "Vzz_axis": "towards a neighbouring Ta", "isotope": "35Cl", "quadrupole_coupling_size_MHz": 14.3, "highest_NQR_line_MHz": 7.17}, "Cl7": {"Vzz_1e21_V_per_m2": 7.42, "asymmetry": 0.65, "Vzz_axis": "towards a neighbouring Ta", "isotope": "35Cl", "quadrupole_coupling_size_MHz": 14.7, "highest_NQR_line_MHz": 7.82}, "Cl8": {"Vzz_1e21_V_per_m2": 7.42, "asymmetry": 0.65, "Vzz_axis": "towards a neighbouring Ta", "isotope": "35Cl", "quadrupole_coupling_size_MHz": 14.7, "highest_NQR_line_MHz": 7.83}, "Cl9": {"Vzz_1e21_V_per_m2": 7.29, "asymmetry": 0.04, "Vzz_axis": "towards a neighbouring Ta", "isotope": "35Cl", "quadrupole_coupling_size_MHz": 14.4, "highest_NQR_line_MHz": 7.2}}}, "ground_state": {"method": "r²SCAN+rVV10", "program": "dft", "energy_above_hull_meV_per_atom": 0, "magnetic_order": "none"}, "notes_on_the_results": {"notes": ["By Löwdin's projections, Cl1's p orbital along the axis of Vzz holds 1.90 electrons, and the two across it 1.73 each on average; Cl2's p orbital along the axis of Vzz holds 1.90 electrons, and the two across it 1.73 each on average; Cl3's p orbital along the axis of Vzz holds 1.90 electrons, and the two across it 1.73 each on average. These counts move charge from anions to cations, so they compare only between sites with like neighbours, and to about 0.03 electron. In our tests an imbalance of under 0.2 electron followed the gradient poorly."]}, "run_times": {"this_property": ["r²SCAN+rVV10 single point with electric field gradients (36 atoms, 48 k-points): 19 s on 16 vCPUs (AMD EPYC).", "r²SCAN+rVV10 single point (36 atoms, 48 k-points): 57 s on 16 vCPUs (Intel Xeon).", "Together these used 20 vCPU-minutes."]}}